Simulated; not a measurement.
{"formula": "Li2CrVO4", "space_group": "C2/m", "property": "band gap", "method": {"name": "HSE06, without phonons or spin–orbit coupling", "program": "dft", "known_error": "In our tests on 44 magnetic insulators of 3d metals, HSE06 missed the measured gap, mostly an edge of absorption, by 0.7 eV on average, and was usually too wide."}, "notes": ["The least direct gap is taken within one spin.", "HSE06's band edges were sought on its k-mesh, at points where the ground state's bands lie at or near their edges, and where its own levels pointed to a narrower gap. So a place that symmetry doesn't fix is usually taken from those bands, and is only rough.", "Excitations within a partly filled d shell can absorb light far below this gap.", "Coordinates of k are in the reciprocal axes of the conventional cell.", "The remaining notes are on the crystal's structure and ground state.", "r²SCAN+U can choose the wrong magnetic order, or give one to a crystal that really has none."], "caution": "The crystal's structure or ground state is in some doubt; see the notes after the results.", "structure": {"cell": {"a": 9.76, "b": 2.914, "c": 5.042, "beta": 99.41}, "sites": [["Li", "4i", 0.2511, 0, 0.7587], ["Cr", "2a", 0, 0, 0], ["V", "2d", 0, 0.5, 0.5], ["O", "4i", 0.1142, 0, 0.3703], ["O", "4i", 0.3852, 0, 0.1223]], "relaxed_in": "r²SCAN+U (U = 1 eV on Cr and 1 eV on V)", "starting_structure": "a calculated one from the Materials Project"}, "values": {"band_gap_eV": 2.57, "gap_type": "indirect", "valence_top_at": "near k = (0.15, 0.46, 0)", "conduction_bottom_at": "zone-boundary point k = (1, 0, 0)", "least_direct_gap_eV": 3.09, "least_direct_gap_at": "near k = (0.75, 0.25, −0.25)", "sizes_of_the_largest_moments_within_atomic_spheres_μB": {"Cr": 2.44, "V": 1.51}}, "ground_state": {"method": "r²SCAN+U", "program": "dft", "energy_above_hull_meV_per_atom": 2, "band_gap_eV": 1.15, "magnetic_order": "ferrimagnetic", "kind_of_order_is_decided_in_this_method": false}, "notes_on_the_results": {"notes": ["Both edges belong to the minority spin.", "The remaining notes are on the crystal's structure and ground state.", "The magnetic order is undecided, since the lowest states are too close to rank with confidence."]}, "run_times": {"this_property": ["HSE06 single point with band energies (8 atoms, 96 k-points, bands at 4 k-points, spin-polarised): 16 s on 16 vCPUs (Intel Xeon)."]}}